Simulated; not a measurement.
{"formula": "Nb14WIr", "space_group": "Cmmm", "property": "electric field gradients and quadrupole couplings", "method": {"name": "r²SCAN", "program": "dft", "known_error": "These runs use's own PAW data, which differ from the ground state's."}, "notes": ["The gradients are for atoms at rest. Vzz is the tensor's principal value of largest size. A coupling is the size of eQVzz/h, for the isotope's tabulated quadrupole moment Q (Stone, IAEA, INDC(NDS)-0833, 2021). A site's number counts its element's sites in the structure's order.", "Spin–orbit coupling is left out, which can move the gradients at and beside W and Ir. In our tests it moved some heavy elements' by next to nothing, and Bi's in Bi₂Se₃ by over half.", "We haven't compared a gradient at W with measurement, so the known error doesn't cover it."], "caution": "Some of these results are doubtful; see the notes after them.", "values": {"sites": {"Nb1": {"Vzz_1e21_V_per_m2": -1.63, "asymmetry": 0.1, "isotope": "93Nb", "quadrupole_coupling_size_MHz": 12.6, "highest_NQR_line_MHz": 2.1}, "Nb2": {"Vzz_1e21_V_per_m2": 2.07, "asymmetry": 0.01, "isotope": "93Nb", "quadrupole_coupling_size_MHz": 16.0, "highest_NQR_line_MHz": 2.67}, "Nb3": {"Vzz_1e21_V_per_m2": 1.34, "asymmetry": 0.65, "isotope": "93Nb", "quadrupole_coupling_size_MHz": 10.4, "highest_NQR_line_MHz": 1.67}, "Nb4": {"Vzz_1e21_V_per_m2": -4.2, "asymmetry": 0.99, "isotope": "93Nb", "quadrupole_coupling_size_MHz": 32.5, "highest_NQR_line_MHz": 4.95}, "Nb5": {"Vzz_1e21_V_per_m2": 3.66, "asymmetry": 0.01, "isotope": "93Nb", "quadrupole_coupling_size_MHz": 28.3, "highest_NQR_line_MHz": 4.72}, "Nb6": {"Vzz_1e21_V_per_m2": 2.21, "asymmetry": 1.0, "isotope": "93Nb", "quadrupole_coupling_size_MHz": 17.1, "highest_NQR_line_MHz": 2.6}, "W": {"Vzz_1e21_V_per_m2": 20.3, "asymmetry": 0.26}, "Ir": {"Vzz_1e21_V_per_m2": -4.53, "asymmetry": 0.27, "Vzz_axis": "along b", "isotope": "191Ir", "quadrupole_coupling_size_MHz": 89.3, "highest_NQR_line_MHz": 45.2}}}, "structure": {"cell": {"a": 6.515, "b": 9.318, "c": 9.24}, "sites": [["Nb", "2a", 0, 0, 0], ["Nb", "2b", 0.5, 0, 0], ["Nb", "4e", 0.25, 0.25, 0], ["Nb", "4f", 0.25, 0.25, 0.5], ["Nb", "8n", 0, 0.25, 0.2526], ["Nb", "8o", 0.2518, 0, 0.2578], ["W", "2c", 0.5, 0, 0.5], ["Ir", "2d", 0, 0, 0.5]], "relaxed_in": "r²SCAN", "starting_structure": "a calculated one from the Alexandria database"}, "ground_state": {"method": "r²SCAN", "program": "dft", "energy_above_hull_meV_per_atom": 13, "magnetic_order": "none"}, "notes_on_the_results": {"notes": ["At Ir, a coarser mesh of k-points changes the gradient by 13%.", "By Löwdin's projections in the DFT code, Ir's d orbitals hold 7.81 electrons, and dxy + dx²−y² − (dxz + dyz)/2 − dz² is −0.03, with z along the axis of Vzz. These counts move charge from anions to cations, so they compare only between sites with like neighbours, and to about 0.03 electron. A positive imbalance makes Vzz more positive, but uneven p orbitals, which aren't counted, often outweigh it.", "The gradient at Ir is less sure than the known error says.", "At Nb1, Nb2, Nb3, Nb4, Nb5, Nb6 and W, a coarser mesh of k-points may change the gradient by up to a quarter, or by 0.04 × 10²¹ V/m² where it is small.", "Where the asymmetry is near 1, Vzz's sign and axis say little."]}, "run_times": {"this_property": ["r²SCAN single point with electric field gradients (16 atoms, 847 k-points): 2.5 min on 4 vCPUs (Intel Xeon).", "r²SCAN single point with electric field gradients on a coarser k-mesh as a check (16 atoms, 360 k-points): 2.5 min on 4 vCPUs (Intel Xeon).", "r²SCAN single point (16 atoms, 800 k-points): 35 s on 16 vCPUs (AMD EPYC).", "Together these used 29 vCPU-minutes."]}}